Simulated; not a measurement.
{"formula": "Rb2Mg(H2P2O7)2·2H2O", "space_group": "P-1", "property": "elastic stiffness", "method": {"name": "r²SCAN, from the stresses under strains of about 1% with the atoms relaxed, at 0 K", "program": "dft", "known_error": "In our tests of r²SCAN on semiconductors and insulators without moments, the bulk modulus was typically 6% from the measured one (167 crystals), and the shear modulus 4%, mostly too high (57)."}, "notes": ["The constants are the independent ones, in Voigt's notation, with x along a and y in the plane of a and b.", "The first three moduli are a polycrystal's, as Hill's means of Reuss's and Voigt's bounds, and they give the sound speeds and the Debye temperature. The hydrostatic bulk modulus is a single crystal's, in the limit of zero pressure. The minimum conductivity is Cahill's estimate of what vibrations alone would carry in the same solid fully disordered, at high temperature, and isn't the crystal's.", "An elastically stable crystal can still have unstable vibrations.", "The remaining notes are on the crystal's structure and ground state.", "The gap in r²SCAN is typically 20 to 30% too narrow, by our tests."], "caution": "Some of these results are doubtful; see the notes after them.", "values": {"bulk_modulus_GPa": 23.5, "shear_modulus_GPa": 12.9, "young_modulus_GPa": 32.8, "poisson_ratio": 0.27, "elastically_stable": true, "elastic_constants_GPa": {"C11": 68.7, "C12": 8.8, "C13": 6.6, "C22": 48.5, "C23": 11.9, "C33": 53.1, "C44": 10.9, "C55": 7.8, "C66": 9.4, "C14": 0.1, "C15": 2.6, "C16": 6.7, "C24": 2.9, "C25": 3.9, "C26": -3.2, "C34": 5.1, "C35": 5.2, "C36": 2.0, "C45": 0.9, "C46": 1.3, "C56": 1.5}, "density_g_per_cm3": 2.61, "hydrostatic_bulk_modulus_GPa": 22.1, "bulk_modulus_bounds_GPa": [22.1, 25.0], "shear_modulus_bounds_GPa": [10.7, 15.2], "universal_anisotropy_index": 2.2, "bulk_over_shear_modulus": 1.82, "young_moduli_along_x_y_z_GPa": [60.9, 41.0, 46.0], "linear_compressibilities_along_x_y_z_per_TPa": [11.8, 16.7, 16.8], "longitudinal_sound_speed_km_per_s": 3.95, "transverse_sound_speed_km_per_s": 2.22, "mean_sound_speed_km_per_s": 2.47, "debye_temperature_K": 322, "minimum_lattice_thermal_conductivity_W_per_m_K": 0.89}, "structure": {"cell": {"a": 6.925, "b": 7.403, "c": 7.76, "alpha": 81.58, "beta": 70.35, "gamma": 85.1}, "sites": [["Rb", "2i", 0.3979, 0.7763, 0.2114], ["Mg", "1a", 0, 0, 0], ["H", "2i", 0.1233, 0.1852, 0.6459], ["H", "2i", 0.121, 0.3185, 0.7877], ["H", "2i", 0.2411, 0.4611, 0.0389], ["H", "2i", 0.4231, 0.2338, 0.4165], ["P", "2i", 0.1548, 0.2328, 0.2563], ["P", "2i", 0.2618, 0.6919, 0.7456], ["O", "2i", 0.0626, 0.2073, 0.7749], ["O", "2i", 0.087, 0.7273, 0.6473], ["O", "2i", 0.1857, 0.1136, 0.1078], ["O", "2i", 0.2339, 0.1564, 0.411], ["O", "2i", 0.2418, 0.4983, 0.842], ["O", "2i", 0.2504, 0.4231, 0.1686], ["O", "2i", 0.2469, 0.8373, 0.8654], ["O", "2i", 0.4551, 0.7088, 0.5689]], "relaxed_in": "r²SCAN", "starting_structure": "a calculated one from the Materials Project"}, "ground_state": {"method": "r²SCAN", "program": "dft", "energy_above_hull_meV_per_atom": 0, "magnetic_order": "none"}, "notes_on_the_results": {"notes": ["The crystal is so anisotropic that its polycrystal's shear modulus, and what follows from that, is only a rough guide."]}, "run_times": {"this_property": ["r²SCAN relaxation in a fixed cell for the elastic constants, 13 runs (31 atoms, 60 k-points): from 10 s (2 steps) to 50 s (8 steps) on 16 vCPUs (AMD EPYC), summing to 7.4 min."]}}